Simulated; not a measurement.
{"formula": "AgCo3(HPO4)2(PO4)", "space_group": "C2/c", "property": "Bader charges", "method": {"name": "r²SCAN+U (U = 2.3 eV on Co), with Bader's analysis of the density", "program": "our DFT code", "known_error": "In our tests on over 100 crystals, our DFT code's and VASP's mean charges of an element differed by 0.01 e in the median, and by about 0.3 e at most, in perchlorates, where our DFT code's match a calculation with all the electrons."}, "notes": ["Sites are numbered by element in the order of the structure's list, and are given only where an element's atoms differ by 0.05 e or more.", "A Bader charge is not an oxidation state: in a salt it's usually smaller, and in an alloy it also counts how the atoms share the space.", "Our own script averages the atoms' charges, and gives any maximum of the density on a bond between two like atoms of a non-metal or metalloid to those atoms.", "The remaining notes are on the crystal's structure and ground state.", "In our tests on oxides, the gap in r²SCAN with a U missed measured ones by 0.5 eV on average, and was about as often too wide as too narrow.", "r²SCAN+U can choose the wrong magnetic order, or give one to a crystal that really has none."], "caution": "The crystal's structure or ground state is in some doubt; see the notes after the results.", "structure": {"cell": {"a": 11.969, "b": 12.201, "c": 6.513, "beta": 114.28}, "sites": [["Ag", "4e", 0, 0.0415, 0.25], ["Co", "4e", 0, 0.7221, 0.25], ["Co", "8f", 0.2118, 0.1634, 0.6217], ["H", "8f", 0.1171, 0.4905, 0.8107], ["P", "4e", 0, 0.3191, 0.25], ["P", "8f", 0.2195, 0.1122, 0.1107], ["O", "8f", 0.0354, 0.2451, 0.4625], ["O", "8f", 0.1076, 0.3934, 0.2678], ["O", "8f", 0.1405, 0.4072, 0.8438], ["O", "8f", 0.1564, 0.1727, 0.8867], ["O", "8f", 0.161, 0, 0.1028], ["O", "8f", 0.2162, 0.1802, 0.3046]], "relaxed_in": "r²SCAN+U (U = 2.3 eV on Co)", "starting_structure": "a measured one from the Crystallography Open Database"}, "values": {"mean_charges_e": {"Ag": 0.72, "Co": 1.49, "H": 0.67, "P": 3.87, "O": -1.51}, "charges_of_unlike_sites_e": {"O1": -1.52, "O2": -1.52, "O3": -1.48, "O4": -1.53, "O5": -1.51, "O6": -1.53}, "mean_basin_volumes_Å3": {"Ag": 17.6, "Co": 9.4, "H": 1.2, "P": 2.8, "O": 13.4}}, "ground_state": {"method": "r²SCAN+U", "program": "our DFT code", "energy_above_hull_meV_per_atom": 0, "magnetic_order": "ferrimagnetic", "kind_of_order_is_decided_in_this_method": false}, "notes_on_the_results": {"notes": ["The remaining notes are on the crystal's structure and ground state.", "The magnetic order is undecided, since the lowest states are too close to rank with confidence."]}, "run_times": {"this_property": ["Our DFT code, r²SCAN+U single point with Bader charges (42 atoms, 96 k-points, spin-polarised): 2.9 min on 16 vCPUs (AMD EPYC)."]}}